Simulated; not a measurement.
{"formula": "CaNb2O4", "space_group": "Pbcm", "property": "barrier to an ion's migration", "of": {"ion": "Ca", "charge": 2, "mechanism": "vacancy", "path": "the easiest"}, "method": {"name": "r²SCAN in a supercell, on paths from nudged elastic bands in the learned potential PET-MAD", "program": "The DFT code, with UPET 0.3.1 and ASE 3.30 for the paths", "known_error": "For doubly charged ions in crystals without moments we have compared only four barriers with measurements, which plain r²SCAN missed by 0.1 to 0.3 eV, three of them too low."}, "notes": ["The barrier is the least energy, above the lowest form of one isolated vacancy, at which the hops that were found join into an endless path. The energy to make the vacancy, its binding to other defects, and zero-point motion are left out.", "The supercell has 56 atoms and repeats every 7.7 Å, with the crystal's lattice held. The vacancy is made by removing Ca²⁺, against a uniform background charge, so no polaron goes with it.", "The potential's own values come from structures that the learned potential PET-MAD relaxed and DFT didn't. The potential was trained on r²SCAN, and has no notion of charge.", "Within one search, any second potential only recalculates the energies, with no atom moved, and its figures aren't given here.", "Fixed settings of the search for hops, unless a run says otherwise: BFGS relaxes the defect's forms to 0.015 eV/Å or for 150 steps, whichever comes first. A band starts with 5 to 9 images between its ends, and has springs of 1 eV/Å² and the improved tangent. FIRE moves it to 0.3 eV/Å or for 25 steps, and then, with its top image climbing and looser limits for the others, to 0.04 eV/Å or for 80 steps. A band that passes a resting place is split there. A top image that hasn't settled is then moved on its own, by BFGS. A hop is given up if its ends relax to other places, if over 0.12 eV/Å is left on its top image, or if an atom jumps over 2.2 Å between images. In a larger cell BFGS relaxes each form and saddle to 0.01 eV/Å or for 110 steps, with a saddle kept from moving along its band. Any band still running 120 minutes into the search is stopped, and so is any relaxation at 180 minutes.", "Fixed settings of DFT's correction of a hop: it takes up to 10 quasi-Newton steps, which start from the potential's force constants and move no atom over 0.2 Å. They end once the next is predicted to change the energy by under 0.02 eV, or 0.06 after the last that is allowed, and that change is added. A saddle whose first forces reach 0.15 eV/Å (rms) is also tested by a step off it, if any step is left.", "The remaining notes are on the crystal's structure and ground state.", "The gap in r²SCAN is typically 20 to 30% too narrow, by our tests."], "caution": "Some of these results are doubtful; see the notes after them.", "values": {"barrier_eV": 0.71, "path_crosses_the_crystal": "along c", "hops_calculated_in_DFT": [{"between": "two Ca sites", "length_Å": 4.28, "saddle_above_the_lowest_form_eV": 0.71}, {"between": "two Ca sites", "length_Å": 3.51, "saddle_above_the_lowest_form_eV": 0.91}], "neighbours_of_the_moving_ion": {"at_the_limiting_saddle": "4 O at 2.18 to 2.32 Å, 4 more O at 2.90 to 3.13 Å and 3 Nb at 3.14 to 3.61 Å", "nearest_other_atom_there": "Ca at 3.34 Å", "nearest_O_there_had_they_not_moved": "2.12 to 2.31 Å", "nearest_O_when_it_is_on_its_lattice_site": "6 at 2.27 to 2.43 Å"}, "by_the_learned_potential_alone": {"barrier_without_size_correction_eV": null, "energies_along_the_limiting_hop_without_size_correction_eV": [0.01, 0.29, 0.62, 0.48, 0.32, 0.4, 0.5, 0.42, 0.31, 0.45, 0.62, 0.29, 0.0], "limiting_hop_bows_by_Å": 0.4}}, "structure": {"cell": {"a": 5.058, "b": 11.898, "c": 5.844}, "sites": [["Ca", "4d", 0.1915, 0.0037, 0.25], ["Nb", "4c", 0.3439, 0.25, 0], ["Nb", "4d", 0.1597, 0.7464, 0.25], ["O", "4d", 0.4861, 0.8565, 0.25], ["O", "4d", 0.4941, 0.6402, 0.25], ["O", "8e", 0.0074, 0.1379, 0.5043]], "relaxed_in": "r²SCAN", "starting_structure": "a measured one from the Crystallography Open Database"}, "ground_state": {"method": "r²SCAN", "program": "dft", "energy_above_hull_meV_per_atom": 0, "magnetic_order": "none"}, "notes_on_the_results": {"notes": ["The barrier isn't corrected for the strain between the defect and its periodic copies, which is often worth 0.1 eV. The potential's correction, from a cell of 224 atoms (15.5 Å), wasn't applied, since its energies, on structures that it relaxed and DFT didn't, shift there against each other by up to 0.46 eV, which is more than strain would explain, so the cell's size may matter more than usual. By a sum over point charges, the charge's interaction with its copies makes the barrier too high by about 3.0 eV divided by the static permittivity, which wasn't calculated.", "In the potential, and before any correction for the cell's size, the limiting hop has a resting place on the way, 0.31 eV below the saddle.", "On the potential's vacancy and saddle, r²SCAN found forces of 0.31 eV/Å (rms). Relaxing them in r²SCAN moved atoms by up to 0.03 Å. That took 1 step for the vacancy and 1 step for the saddle.", "No barrier is given for all three directions, since Ca's sites don't join up in all three directions by hops of up to 5.2 Å, the longest that the search follows.", "The potential's own barrier has no value, since the top of a hop that may decide the barrier changes from 0.62 to 0.19 eV between supercells of 56 and 224 atoms. Taken as they stand, its energies give 0.62 eV in this supercell.", "The search follows a limited number of forms and hops, and can miss a lower path. Of 3 candidate hops, 2 were followed to a saddle."]}, "run_times": {"this_property": ["The learned potential PET-MAD, relaxations and nudged elastic bands for a vacancy's hops (55 atoms, at least 2 paths, minima and saddles relaxed again with 223 atoms): 5.1 min on 16 vCPUs (AMD EPYC).", "The learned potential PET-MAD, finite-difference Hessian to precondition DFT's steps, 3 runs (55 atoms): 29 to 54 s each on 4 vCPUs, summing to 1.9 min.", "r²SCAN single point, 8 runs (55 atoms, 1 k-point, charged cell): 11 to 15 s each on 4 vCPUs (AMD EPYC), summing to 1.7 min.", "Together these used 96 vCPU-minutes."]}}